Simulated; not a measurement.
{"material": "amorphous Zn₆₈Zr₂₁Ga₁₁ oxide", "family": "amorphous oxide semiconductors", "design": {"base": "Zn", "second": "Ga", "second_percent": 11, "third": "Zr", "third_percent": 21, "fourth": null, "fourth_percent": 0}, "nominal_atomic_percent": {"Ga": 4.86, "O": 55.85, "Zn": 30.02, "Zr": 9.27}, "method": "One cell of this glass, which learned potentials quenched from the melt and DFT then relaxed. One cell's values scatter about the glass's. Springs kept the hot anions from pairing. So fast a quench leaves more disorder than a real glass has, and the composition may really crystallise or unmix. VASP then calculated the cells in r²SCAN+rVV10 at one k-point, without spin. A cell counts as relaxed if no force is over 0.15 eV/Å. A learned potential proposes how the ions follow a strain or a field, and directions in which it slides are pinned. That can leave one cell's modulus a fifth too high. The moduli are Voigt's averages, an upper bound. Neighbours are counted within 1.32 times the cation's usual distance to its three nearest anions, and their means are over the cations. The mean bond length averages each kind of bond's median. The formation energy is from the elements' crystals and molecules, whose runs had their own cutoff and k-meshes, with no correction. The electrons' responses are plain r²SCAN's. The spectrum is of independent electrons on a finer mesh, with the empty bands raised by HSE06's shift. Tauc's line is fitted where α is 30,000 to 200,000 per cm, and no gap is given where it ends well below the cells' lowest transitions. The index is at 633 nm, from ε∞ in a finite field, with that spectrum's dispersion.", "check_against_measurements": {"summary": "Against measurements on dense films and bulk glasses of oxides and oxynitrides, this method's mean error, and its root-mean-square error in a change, were: density 1% low and 5% (45 cases); Young's modulus 18% low and 21% (29 cases); index 1% high and 3% (34 cases); dielectric constant κ 3% low and 37% (76 cases); Tauc gap 13% low and 23% (31 cases, and 1 with no value). Over amorphous materials of all sorts, they were 1% high and 2% for 50 bond lengths, and 1% high and 13% for 53 coordination numbers. No formation energy or thermal conductivity was compared.", "properties": {"density": {"bar": "met", "least_change_taken_as_resolved": "12%"}, "Young's modulus": {"bar": "missed, with an error in a change of 21% (23% among films), against a bar of 11% and 64% for predicting no change", "least_change_taken_as_resolved": "26%"}, "refractive index": {"bar": "missed, with an error in a change of 4.1% among films, against a bar of 3.5% and 19% for predicting no change", "least_change_taken_as_resolved": "7%"}, "dielectric constant κ": {"bar": "missed, with an error in a change of 37% (45% among films), against a bar of 15% and 90% for predicting no change", "least_change_taken_as_resolved": "57%"}, "mean bond length": {"bar": "missed, with an error in a change of 2.7% among films, against a bar of 2% and 22% for predicting no change", "least_change_taken_as_resolved": "4%"}, "mean coordination number": {"bar": "missed, with an error in a change of 13% (15% among films), against a bar of 10% and 69% for predicting no change", "least_change_taken_as_resolved": "17%"}}}, "atoms_in_the_cell": {"Ga": 4, "O": 56, "Zn": 30, "Zr": 10}, "density_g_per_cm3": 5.293, "youngs_modulus_gpa": 97.369, "mean_coordination": 4.75, "mean_bond_length_angstrom": 2.029, "formation_energy_ev_per_atom": -2.176, "bulk_modulus_gpa": 80.747, "shear_modulus_gpa": 37.478, "failures": [], "structure_from_the_learned_potential": {"cubic_cell_side_angstrom": 10.839, "positions_angstrom": {"Ga": [[5.786, 4.175, 1.917], [9.756, 0.327, 9.495], [9.154, 7.77, 7.167], [9.939, 8.008, 2.516]], "O": [[3.707, 4.662, 9.456], [2.187, 7.85, 9.353], [8.867, 4.268, 9.043], [8.237, 6.562, 0.662], [0.681, 3.892, 5.154], [6.708, 2.532, 8.78], [9.934, 6.25, 3.208], [5.997, 3.01, 3.353], [6.82, 2.509, 5.732], [0.819, 4.611, 8.391], [7.85, 7.443, 8.516], [7.73, 7.279, 5.779], [8.652, 3.373, 3.342], [4.806, 5.756, 2.114], [4.817, 8.79, 5.795], [7.278, 4.091, 0.729], [10.275, 4.198, 0.81], [3.281, 3.859, 4.381], [8.229, 10.76, 8.434], [0.957, 1.344, 2.83], [5.047, 10.329, 9.003], [9.646, 9.359, 6.38], [4.199, 8.025, 0.718], [8.794, 4.357, 5.96], [8.796, 0.739, 2.579], [6.128, 0.199, 2.66], [7.157, 5.735, 3.003], [1.919, 8.925, 6.229], [4.6, 3.112, 0.951], [8.163, 8.611, 2.543], [5.6, 8.118, 3.299], [5.826, 6.3, 10.508], [2.438, 5.895, 0.434], [0.598, 10.671, 8.891], [9.299, 1.206, 5.13], [1.674, 3.973, 2.12], [2.419, 5.961, 6.667], [9.313, 9.772, 10.745], [6.598, 9.016, 0.302], [1.598, 2.533, 10.485], [4.667, 7.333, 8.055], [5.568, 5.149, 5.43], [2.087, 6.83, 3.536], [1.211, 10.168, 0.582], [0.017, 9.262, 3.479], [4.381, 1.037, 4.833], [6.901, 0.976, 0.189], [3.974, 3.074, 7.202], [3.113, 9.527, 3.299], [10.475, 8.01, 8.639], [10.386, 6.554, 6.455], [6.481, 5.052, 8.081], [0.153, 7.473, 1.092], [9.734, 1.894, 10.402], [3.621, 0.372, 0.651], [7.02, 10.45, 5.01]], "Zn": [[7.236, 4.351, 4.617], [0.516, 9.58, 7.271], [7.668, 3.551, 7.375], [7.905, 2.66, 10.395], [2.208, 10.752, 2.115], [3.289, 7.662, 6.628], [7.401, 8.588, 4.407], [9.192, 6.142, 4.974], [5.205, 1.313, 1.249], [0.235, 2.434, 1.304], [1.001, 6.69, 7.94], [4.643, 9.72, 10.783], [9.878, 3.014, 4.834], [2.086, 5.355, 4.847], [10.573, 4.604, 6.823], [2.607, 4.282, 7.725], [7.847, 9.0, 9.576], [1.547, 8.589, 4.412], [5.171, 3.68, 8.646], [5.035, 9.255, 7.568], [8.426, 10.811, 6.426], [1.997, 0.668, 10.234], [1.117, 5.894, 1.966], [10.628, 3.695, 9.749], [10.349, 0.245, 3.719], [6.45, 0.709, 9.026], [6.111, 6.493, 6.851], [1.772, 2.869, 3.754], [3.412, 7.649, 2.399], [5.295, 6.266, 3.963]], "Zr": [[4.872, 10.08, 4.227], [7.827, 10.405, 1.325], [8.835, 4.912, 1.957], [6.391, 7.237, 1.458], [3.826, 6.714, 9.947], [2.832, 3.912, 0.456], [7.392, 1.484, 3.963], [7.619, 5.726, 9.665], [0.577, 8.635, 10.356], [4.725, 2.967, 5.361]]}}, "structure_relaxed_by_dft": {"cubic_cell_side_angstrom": 10.83, "positions_angstrom": {"Ga": [[5.752, 4.179, 1.948], [9.775, 0.356, 9.526], [9.156, 7.815, 7.149], [9.957, 8.011, 2.491]], "O": [[3.686, 4.681, 9.445], [2.209, 7.841, 9.318], [8.827, 4.232, 9.108], [8.22, 6.572, 0.673], [0.689, 3.87, 5.151], [6.682, 2.522, 8.775], [9.91, 6.238, 3.18], [5.98, 2.999, 3.366], [6.831, 2.545, 5.749], [0.815, 4.499, 8.383], [7.853, 7.451, 8.508], [7.752, 7.296, 5.775], [8.62, 3.379, 3.361], [4.811, 5.785, 2.18], [4.788, 8.814, 5.796], [7.246, 4.092, 0.747], [10.311, 4.292, 0.851], [3.29, 3.814, 4.349], [8.23, 10.781, 8.462], [0.921, 1.321, 2.835], [4.964, 10.356, 9.018], [9.638, 9.407, 6.328], [4.217, 7.993, 0.718], [8.806, 4.388, 5.978], [8.78, 0.759, 2.606], [6.129, 0.186, 2.66], [7.146, 5.754, 3.02], [1.822, 8.66, 6.312], [4.584, 3.117, 0.954], [8.188, 8.637, 2.523], [5.701, 8.169, 3.331], [5.82, 6.276, 10.522], [2.479, 5.911, 0.51], [0.618, 10.743, 8.851], [9.284, 1.222, 5.149], [1.699, 3.917, 2.114], [2.48, 5.913, 6.599], [9.323, 9.773, 10.747], [6.597, 9.03, 0.294], [1.584, 2.521, 10.485], [4.714, 7.336, 8.034], [5.568, 5.17, 5.434], [1.988, 6.758, 3.49], [1.198, 10.146, 0.552], [0.039, 9.244, 3.488], [4.467, 1.04, 4.842], [6.888, 0.987, 0.205], [3.953, 3.054, 7.212], [3.044, 9.594, 3.415], [10.459, 8.1, 8.597], [10.388, 6.58, 6.439], [6.483, 5.046, 8.095], [0.145, 7.446, 1.049], [9.721, 1.901, 10.502], [3.607, 0.376, 0.694], [7.023, 10.463, 5.04]], "Zn": [[7.228, 4.351, 4.645], [0.508, 9.701, 7.218], [7.672, 3.544, 7.387], [7.875, 2.666, 10.386], [2.16, 10.681, 2.123], [3.46, 7.53, 6.427], [7.456, 8.637, 4.412], [9.208, 6.142, 4.962], [5.198, 1.319, 1.281], [0.211, 2.409, 1.31], [1.138, 7.035, 7.615], [4.622, 9.716, 10.82], [9.865, 3.023, 4.845], [2.077, 5.301, 4.776], [10.596, 4.649, 6.84], [2.567, 4.256, 7.712], [7.866, 9.013, 9.567], [1.603, 8.527, 4.383], [5.155, 3.687, 8.624], [4.976, 9.274, 7.583], [8.395, 0.02, 6.467], [2.029, 0.667, 10.229], [0.868, 5.72, 1.884], [10.622, 3.685, 9.764], [10.323, 0.223, 3.764], [6.408, 0.704, 9.058], [6.182, 6.493, 6.861], [1.778, 2.812, 3.752], [3.225, 7.067, 2.088], [5.363, 6.37, 4.02]], "Zr": [[4.841, 10.049, 4.159], [7.855, 10.417, 1.328], [8.766, 4.891, 1.974], [6.385, 7.283, 1.467], [3.861, 6.717, 9.875], [2.826, 3.89, 0.439], [7.361, 1.466, 3.993], [7.615, 5.746, 9.671], [0.592, 8.603, 10.314], [4.72, 2.957, 5.373]]}}, "run_times": ["melt and quench on the learned potential PET-MAD-S 1.6 (with VASP's single points, to correct its pressure), 6 runs (97 to 104 atoms): 2,493 to 7,814 s each on 16 vCPUs (AMD EPYC, Intel Xeon).", "r²SCAN+rVV10 relaxation in VASP, 6 runs (97 to 104 atoms): 704 to 1,360 s each on 16 vCPUs (AMD EPYC, Intel Xeon).", "r²SCAN response to a field in VASP, 4 runs (97 to 104 atoms): 1,463 to 6,322 s each on 16 vCPUs (AMD EPYC, Intel Xeon).", "r²SCAN+rVV10 force constants in VASP, 4 runs (97 to 104 atoms): 1,080 to 1,507 s each on 16 vCPUs (AMD EPYC, Intel Xeon).", "r²SCAN+rVV10 elastic constants in VASP, 6 runs (97 to 104 atoms): 1,580 to 2,909 s each on 16 vCPUs (AMD EPYC).", "HSE06 levels in VASP, 4 runs (97 to 104 atoms): 228 to 390 s each on 16 vCPUs (AMD EPYC, Intel Xeon).", "r²SCAN optical spectrum in VASP, 4 runs (97 to 104 atoms): 1,839 to 2,269 s each on 16 vCPUs (AMD EPYC, Intel Xeon)."]}